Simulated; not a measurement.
{"formula": "MgNi(TeO3)2", "space_group": "C2/c", "property": "lattice thermal conductivity", "of": {"temperature_K": 300}, "method": {"name": "harmonic phonons by finite displacements in r²SCAN+U", "program": "Our DFT code for the forces and phonopy 4.13 for the interpolation, with our own scripts for the force constants and sums", "known_error": "In our tests of r²SCAN, 11 of 136 crystals with a measured structure had an imaginary mode, and in 7 crystals whose lowest mode was at 20i to 73i cm⁻¹, VASP's lay within 9 cm⁻¹ of it."}, "notes": ["Its magnetic state has less symmetry than its space group, as has any distortion that comes with it, which can split modes, and where it makes two kinds of one named point, the softer is listed.", "Wavevectors q are in the reciprocal axes of the conventional cell.", "The values leave out spin–orbit coupling.", "The remaining notes are on the crystal's structure and ground state.", "In our tests on oxides of divalent Mn or Ni, the gap in r²SCAN with a U was mostly too narrow, by up to 1.8 eV.", "r²SCAN+U can choose the wrong magnetic order, or give one to a crystal that really has none."], "caution": "Some of these results are doubtful; see the notes after them.", "values": {"conductivity_W_per_m_K": null}, "structure": {"cell": {"a": 9.406, "b": 10.606, "c": 4.995, "beta": 94.17}, "sites": [["Mg", "4e", 0, 0.2295, 0.25], ["Ni", "4e", 0, 0.9235, 0.25], ["Te", "8f", 0.1908, 0.3763, 0.709], ["O", "8f", 0.1066, 0.3539, 0.0324], ["O", "8f", 0.1208, 0.0817, 0.1152], ["O", "8f", 0.1392, 0.2035, 0.5883]], "relaxed_in": "r²SCAN+U (U = 2.4 eV on Ni)", "starting_structure": "a calculated one from the Alexandria database"}, "ground_state": {"method": "r²SCAN+U", "program": "our DFT code", "energy_above_hull_meV_per_atom": 138, "magnetic_order": "antiferromagnetic"}, "notes_on_the_results": {"notes": ["No conductivity was calculated, since the Boltzmann equation needs every phonon to be real.", "There are imaginary modes at 1 of the 8 wavevectors that were calculated. The lowest calculated mode is 26i cm⁻¹ at the zone-boundary point q = (1, 0, 0). It has 65% of its kinetic energy on Te and 25% on O. O moves furthest. So the crystal would distort at 0 K, unless zero-point motion prevents it. Heat can make such a structure stable, which harmonic phonons can't show."]}, "run_times": {"this_property": ["Our DFT code, r²SCAN+U single point, 271 runs (spin-polarised): from 28 s (40 atoms, 32 k-points) to 4.3 min (80 atoms, 16 k-points) on 16 vCPUs (Intel Xeon), summing to 7.1 h.", "Our DFT code, PBEsol+U single point, 2 runs (40 atoms, spin-polarised): 18 s (24 k-points) and 48 s (96 k-points) on 16 vCPUs (Intel Xeon).", "Our DFT code, PBEsol+U relaxation (40 atoms, 24 k-points, spin-polarised, 8 steps): 36 s on 16 vCPUs (Intel Xeon).", "Our DFT code, PBEsol+U single point with band energies, 3 runs (40 atoms, 96 k-points, spin-polarised): from 45 s (bands at 59 k-points) to 2.6 min (bands at 85 k-points) on 16 vCPUs, summing to 4.7 min.", "Our DFT code, PBEsol+U DFPT permittivity and Born charges with their ground state (40 atoms, 36 k-points, further k-points of its own for the field's response, spin-polarised): 4.4 min on 16 vCPUs (Intel Xeon).", "phonopy, phonon spectrum and thermal properties from given force constants (20 atoms): 9 s on 4 vCPUs (AMD EPYC).", "phonopy, phonon density of states from given force constants (20 atoms): 4 s on 4 vCPUs (AMD EPYC).", "Together these used 116 vCPU-hours."]}}